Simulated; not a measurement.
{"molecule": "SiH2(NEt2)2", "what": "The cross section and rate for the ionisation of bis(diethylamino)silane (BDEAS) by electrons, with its polarisability, in the gas", "formula": "C8H22N2Si", "ligands": {"NEt2": "diethylamido"}, "about": "Each species is calculated as one molecule in vacuum, in its lowest form found. Molecules are chosen to fill series, and some have never been made.", "series": ["The ions of SiH2X2, in the gas", "The ions of SiHₙ(NEt2)2, in the gas", "The ions of SiH₄₋ₙ(NEt2)ₙ, in the gas", "The ions of SiH2(NEt2)ₙ, in the gas"], "method": {"structure": "The lowest form found of the neutral, a singlet, from starts that the learned potential OrbMol-v2 proposed. It was relaxed in ωB97X-D3(BJ), in PySCF.", "cross_section": "The binary-encounter-Bethe (BEB) model of Kim and Rudd (Phys. Rev. A 50, 3954), a formula with no fitted constant, on the binding and kinetic energies of Hartree–Fock orbitals from PySCF 2.15.1. Those are in def2-TZVP. The level with the largest share (99%) of the orbital that ωB97X-D3(BJ)'s ion lacks is moved to ωB97M-V's vertical ionisation energy, as is any that lies above that, and the others keep Hartree–Fock's energies, which are often too deep. The rates depend strongly on those levels, so they're rougher than the peak. It's the total over all the ions that a collision gives, but leaves out excitation followed by autoionisation. Orbitals of like energies are listed together. Atoms beyond Ne have that basis uncontracted, and SBKJC core potentials, after Huo and Kim (Chem. Phys. Lett. 319, 576). Ionisation from those cores is left out.", "on_G₀W₀'s_levels": "The same sum, on ωB97X-D3(BJ)'s orbitals in that basis, with their binding energies from PySCF's G₀W₀ (density-fitted, by analytic continuation), and with no level moved. Each estimates a band of the photoelectron spectrum, without spin–orbit coupling, though beyond about 20 eV a real band often breaks up into satellites. Levels that DFT puts deeper than 40 eV only keep DFT's energies, and are marked so. A level's make-up is Löwdin's, in the free atoms' orbitals.", "dipole_and_polarisability": "ωB97M-V without its VV10 term, in PySCF, with all electrons in x2c-TZVPPall and diffuse functions. The polarisability is the electronic part alone, from the dipole in small static fields."}, "checks_against_measurements": ["On 13 measured peak cross sections of main-group molecules (etchants, CO2 and halides of Si, Ga, Ge and Sn), BEB on Hartree–Fock's levels is off by a mean of 1.54 Å² (20.6%), and it misses the limits that were set beforehand (20% in values, 50% in their differences, and 85% of those with the right sign). Its mean signed error is -9.8%, and its largest is 3.71 Å². Its differences between related molecules are 38% off, and 10 of the 11 that are clearly not zero have the right sign. On those 13, BEB on G₀W₀'s levels is off by 22.7%, and misses the limits too. On 7 more (alcohols, oxides of nitrogen and C2H2), which are too few to judge, the two are off by 12.5% and 20.6%, or 16.1% and 19.5% with a rough value for SiMe4.", "The rates, and the cross sections away from the peak, aren't checked.", "On 240 measured photoelectron bands up to 20 eV, of 50 small closed-shell molecules with no metal (matched in order), G₀W₀ is off by a mean of 0.24 eV (1.6%) and at most 1.0 eV, which passes the limit of 3% that was set beforehand. On 58 measured first bands of closed shells, many with heavy atoms, G₀W₀ is off by a mean of 0.15 eV (1.3%) and at most 0.5 eV, which passes the limit of 3% that was set beforehand. Radicals' aren't checked.", "On 16 measured polarisabilities (of hydrides, halides, three metallocenes and OsO4), ωB97M-V is off by a mean of 0.31 Å³ (3.6%), which passes the limit of 6% that was set beforehand, as do its trends. It had no case like this one, so this counts as unchecked."], "vertical_ionisation_energy_eV": {"ωB97M-V": 7.92, "PBE0-D3(BJ)": 7.51, "r²SCAN-D4": 7.28, "B2GP-PLYP-D3(BJ)": 7.69}, "Hartree–Fock_orbitals_[binding_eV,kinetic_eV,electrons]": [[9.2, 44.0, 2, "moved to the ionisation energy"], [9.7, 42.9, 2], [12.4, 25.9, 2], [12.4, 30.1, 4], [13.0, 32.0, 4], [13.6, 30.1, 2], [13.7, 33.3, 2], [13.9, 29.4, 6], [14.2, 29.3, 2], [14.9, 26.8, 2], [15.3, 32.2, 4], [15.4, 28.9, 2], [15.8, 27.9, 4], [16.5, 22.6, 2], [17.4, 28.0, 4], [17.9, 26.5, 2], [19.2, 26.9, 2], [21.2, 36.7, 2], [21.9, 32.2, 2], [23.3, 35.0, 4], [26.2, 37.8, 4], [27.8, 36.3, 4], [32.5, 45.0, 4], [305.6, 435.9, 16], [422.4, 601.8, 4]], "BEB_cross_section_Å²": {"8 eV": 0.0134, "10 eV": 0.432, "12 eV": 1.04, "15 eV": 3.15, "20 eV": 9.39, "30 eV": 19.0, "50 eV": 27.2, "70 eV": 29.1, "100 eV": 28.4, "200 eV": 22.5, "500 eV": 13.1, "1000 eV": 7.95}, "its_peak": {"eV": 75, "Å²": 29.1}, "BEB_rate_coefficient_for_Maxwellian_electrons_m³_per_s": {"kT = 2 eV": {"value": 7e-16, "with_the_methods'_highest_and_lowest_ionisation_energies": [7e-16, 9.2e-16]}, "kT = 3 eV": {"value": 5.2e-15, "with_the_methods'_highest_and_lowest_ionisation_energies": [5.2e-15, 6e-15]}, "kT = 5 eV": {"value": 3.4e-14, "with_the_methods'_highest_and_lowest_ionisation_energies": [3.4e-14, 3.7e-14]}, "kT = 10 eV": {"value": 1.9e-13, "with_the_methods'_highest_and_lowest_ionisation_energies": [1.9e-13, 1.9e-13]}}, "on_G₀W₀'s_levels": {"G₀W₀_levels_[binding_eV,kinetic_eV,electrons,make-up]": [[8.1, 45.0, 2, "69% N 2p"], [8.6, 43.9, 2, "68% N 2p"], [11.6, 31.7, 4, "41% H 1s, 34% C 2p"], [11.7, 25.0, 2, "49% H 1s, 20% C 2p"], [12.3, 32.2, 4, "46% C 2p, 42% H 1s"], [12.8, 32.2, 4, "55% C 2p, 30% H 1s"], [13.2, 30.2, 8, "56% C 2p, 34% H 1s"], [14.1, 27.7, 2, "53% C 2p, 34% H 1s"], [14.1, 32.9, 4, "60% C 2p"], [14.4, 29.8, 2, "56% C 2p, 26% H 1s"], [14.7, 28.3, 4, "64% C 2p, 25% H 1s"], [15.4, 22.9, 2, "48% C 2p, 33% H 1s"], [16.0, 28.6, 4, "54% C 2p, 20% H 1s"], [16.5, 26.8, 2, "52% C 2p, 21% H 1s"], [17.5, 28.6, 2, "37% C 2p, 28% H 1s"], [19.0, 37.6, 2, "31% H 1s, 26% C 2p"], [19.6, 31.4, 2, "25% H 1s, 22% N 2p"], [20.8, 35.9, 4, "36% C 2s, 31% H 1s"], [23.0, 38.8, 4, "42% C 2s, 26% H 1s"], [24.3, 37.3, 4, "58% C 2s, 26% H 1s"], [27.6, 45.5, 4, "41% N 2s, 28% C 2s"], [279.7, 435.5, 16, "99% C 1s", "DFT's"], [391.3, 601.3, 4, "100% N 1s", "DFT's"]], "BEB_cross_section_Å²": {"10 eV": 0.541, "12 eV": 1.28, "15 eV": 4.46, "20 eV": 11.9, "30 eV": 22.7, "50 eV": 31.2, "70 eV": 32.8, "100 eV": 31.7, "200 eV": 24.9, "500 eV": 14.4, "1000 eV": 8.7}, "its_peak": {"eV": 72, "Å²": 32.8}, "BEB_rate_coefficient_for_Maxwellian_electrons_m³_per_s": {"kT = 2 eV": 8.9e-16, "kT = 3 eV": 6.7e-15, "kT = 5 eV": 4.3e-14, "kT = 10 eV": 2.3e-13}, "agreement": "Its first level, at 8.15 eV, is 3% above ωB97M-V's vertical ionisation energy. Its peak is 13% above that on Hartree–Fock's levels, and its rate at kT = 3 eV is 29% above theirs."}, "in_ωB97M-V": {"dipole_moment_D": 1.07, "mean_polarisability_Å³": 21.3}, "atoms_in_ωB97X-D3(BJ)_Å": "Si 0.000 0.000 0.000; H 0.514 0.170 -1.389; H 0.457 1.122 0.871; C -3.015 -2.042 0.174; C -2.505 -0.873 -0.669; N -1.708 0.086 0.086; C -2.443 1.082 0.849; C -2.965 2.244 0.003; H -2.170 -2.618 0.579; H -3.622 -1.686 1.021; H -3.642 -2.721 -0.428; H -1.889 -1.267 -1.497; H -3.354 -0.357 -1.153; H -3.285 0.598 1.377; H -1.780 1.478 1.636; H -3.625 1.889 -0.804; H -2.127 2.788 -0.461; H -3.541 2.955 0.619; C 0.626 -3.594 -0.895; C 1.415 -2.397 -0.362; N 0.628 -1.517 0.490; C 0.396 -1.967 1.856; C 1.590 -1.743 2.786; H -0.220 -3.255 -1.513; H 0.218 -4.207 -0.075; H 1.266 -4.245 -1.512; H 2.307 -2.752 0.185; H 1.797 -1.808 -1.211; H -0.483 -1.429 2.251; H 0.113 -3.035 1.860; H 2.483 -2.279 2.428; H 1.839 -0.671 2.839; H 1.370 -2.100 3.805", "run_times": ["ωB97X-D3(BJ) relaxations of a neutral species, with its vibrations, and its single points in four functionals and with spin–orbit coupling, and its ions at that structure, its Hartree–Fock orbitals and its dipole in small fields, in PySCF (33 atoms): 2,072 s on 16 vCPUs (AMD EPYC).", "ωB97X-D3(BJ) single points of a neutral and its cation, with the neutral's Hartree–Fock orbitals and G0W0 levels, in PySCF (33 atoms): 467 s on 16 vCPUs (AMD EPYC)."]}